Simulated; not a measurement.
{"formula": "C6H4Ag2N4", "space_group": "P2_1/c", "property": "band gap", "method": {"name": "HSE06, without phonons or spin–orbit coupling, but for the values that name the coupling", "program": "dft", "known_error": "In our tests on 80 compounds of Cu or Ag, HSE06 missed the measured gap by 0.35 eV on average, and was usually too narrow."}, "notes": ["HSE06's band edges were sought on its k-mesh, at points where the ground state's bands lie at or near their edges, and where its own levels pointed to a narrower gap. So a place that symmetry doesn't fix is usually taken from those bands, and is only rough.", "Coordinates of k are in the reciprocal axes of the conventional cell."], "structure": {"cell": {"a": 9.219, "b": 5.919, "c": 6.381, "beta": 95.72}, "sites": [["Ag", "4e", 0.0027, 0.1963, 0.1777], ["C", "4e", 0.3305, 0.6938, 0.9821], ["C", "4e", 0.3353, 0.15, 0.3497], ["C", "4e", 0.424, 0.5106, 0.9605], ["N", "4e", 0.197, 0.6445, 0.8921], ["N", "4e", 0.2001, 0.0671, 0.3085], ["H", "4e", 0.3526, 0.6448, 0.5572], ["H", "4e", 0.3611, 0.1823, 0.7984]], "relaxed_in": "r²SCAN+rVV10", "starting_structure": "a measured one from the Crystallography Open Database"}, "values": {"band_gap_eV": 3.41, "gap_type": "indirect, but nearly direct", "valence_top_at": "Γ", "conduction_bottom_at": "near k = (0.29, 0, −0.07)", "least_direct_gap_eV": 3.43, "least_direct_gap_at": "Γ", "band_gap_with_spin_orbit_eV": 3.4}, "ground_state": {"method": "r²SCAN+rVV10", "program": "dft", "energy_above_hull_meV_per_atom": 310, "band_gap_eV": 2.78, "magnetic_order": "none"}, "notes_on_the_results": {"notes": ["At their nearest, the two edges' k-points lie 0.20 Å⁻¹ apart.", "The gap with spin–orbit coupling is HSE06's, less the 0.01 eV that the coupling takes from the gap in r²SCAN on this structure.", "The remaining notes are on the crystal's structure and ground state.", "Its volume ends 6% smaller than in the measured structure from which it began. The calculation leaves out thermal and zero-point expansion."]}, "run_times": {"this_property": ["HSE06 single point with band energies (32 atoms, 24 k-points, bands at 5 k-points): 33 s on 16 vCPUs (AMD EPYC).", "r²SCAN single point (32 atoms, 24 k-points): 12 s on 4 vCPUs (AMD EPYC).", "r²SCAN single point (32 atoms, 120 k-points): 12 s on 16 vCPUs (AMD EPYC).", "r²SCAN single point with band energies, 2 runs (32 atoms, 24 k-points): 6 s (bands at 15 k-points) and 12 s (bands at 85 k-points) on 16 vCPUs (AMD EPYC).", "r²SCAN single point with band energies (32 atoms, 24 k-points, bands at 10 k-points): 14 s on 4 vCPUs (AMD EPYC).", "r²SCAN+SOC single point with band energies (32 atoms, 24 k-points, with a search for the band edges over many further k-points): 25 s on 16 vCPUs (AMD EPYC).", "Together these used 25 vCPU-minutes.", "Of these, the runs added for a study of the band edges with spin–orbit coupling (methods run: r²SCAN, r²SCAN+SOC) used 16 vCPU-minutes.", "A calculation may also rest on runs that weren't added for it."]}}